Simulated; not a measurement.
{"formula": "Ba3AsN", "space_group": "Pm-3m", "property": "refractive index and optical absorption", "method": {"name": "r²SCAN+rVV10 by independent particles, moved to HSE06's gap, without excitons, local fields, phonons or spin–orbit coupling", "program": "dft"}, "caution": "Some of these results are doubtful; see the notes after them.", "structure": {"cell": {"a": 5.384}, "sites": [["Ba", "3c", 0, 0.5, 0.5], ["As", "1a", 0, 0, 0], ["N", "1b", 0.5, 0.5, 0.5]], "relaxed_in": "r²SCAN+rVV10", "starting_structure": "a calculated one from the Materials Project"}, "values": {"refractive_index_at_589_nm": null, "onset_of_direct_absorption_at_1_per_μm_eV": null}, "ground_state": {"method": "r²SCAN+rVV10", "program": "dft", "energy_above_hull_meV_per_atom": 84, "magnetic_order": "none"}, "notes_on_the_results": {"notes": ["The unshifted direct gap is under 0.15 eV. The dipoles grow as one over that gap, and a shift doesn't shrink them, so the absorption near the edge can be far too high. So none of the figures in these notes is given as a value.", "Optical spectrum by independent particles, in the DFT code with r²SCAN+rVV10, without excitons, local fields, phonons or spin–orbit coupling. Every transition is moved up by 0.50 eV, which makes the least direct gap 0.64 eV, as in HSE06. That is also its band gap.", "The transition across r²SCAN+rVV10's least direct gap, at Γ, is forbidden or nearly so: its Kane energy 2|p|²/m is under 0.01 eV. The first one at that point whose mean Kane energy is 1 eV or more lies 0.52 eV higher.", "Averaged over polarisations, absorption reaches 1 per μm (10⁴ cm⁻¹) at 1.15 eV, which is 0.51 eV above the band gap of 0.64 eV, and 10 per μm at 1.78 eV. At 589 nm (2.10 eV) it is 16 per μm. Direct absorption that is under 1 per μm, but can still matter in a thick piece, begins at the least direct gap of 0.64 eV.", "Up to 8 eV, the mean ε₂, smoothed by 0.1 eV, has peaks of 12 at 4.1 eV and 6.2 at 7.2 eV.", "With the ions held, the mean permittivity is 8.35 in the static limit, for a long-wave index of 2.89. At 589 nm the refractive index is 3.20. That photon's energy lies above the direct gap, so the index there is the real part of a complex one, and can change fast with the wavelength. The index doesn't rise from 656 nm to 486, where it is 3.25 and 3.05, so it has no Abbe number.", "Sunlight (AM1.5G) offers 61.1 mA/cm² above the band gap of 0.64 eV, of which a film 500 nm thick on a mirror, with no reflection at its front, absorbs 46.6. With only the radiative loss of a perfect absorber with that gap, the film's efficiency would be 15.4%.", "The shift exceeds the gap that it corrects, so the strength of the absorption near the edge is uncertain.", "The remaining notes are on the crystal's structure and ground state.", "The crystal lies 84 meV per atom above another structure of this formula, one built by analogy with a form of Ba₃SbN, in space group P6_3/mmc.", "In r²SCAN+rVV10, a gap as narrow as this crystal's is often half the real one, or less."], "on_the_method": {"known_error": "Our tests don't cover a spectrum that fails its checks."}}, "run_times": {"this_property": ["HSE06 single point with band energies, 2 runs (5 atoms, 5×5×5 k-mesh): 9 s (bands at 1 k-point) and 14 s (bands at 3 k-points) on 16 vCPUs (Intel Xeon).", "r²SCAN+rVV10 single point with independent-particle optics (5 atoms, 256 k-points, 68 bands, k·p interpolation between the k-points): 17 s on 4 vCPUs (Intel Xeon).", "r²SCAN+rVV10 single point with independent-particle optics (5 atoms, 256 k-points, 1 k-point for the optics, 23 empty bands): 10 s on 4 vCPUs (Intel Xeon).", "Together these used 7.9 vCPU-minutes."]}}